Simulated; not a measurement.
{"formula": "Sr2MnUO6", "space_group": "P2_1/c", "property": "relaxed structure and formation energy", "method": {"name": "r²SCAN+U (U = 1.7 eV on Mn and 1 eV on uranium)", "program": "dft", "known_error": "On oxides and halides of Ce and uranium in our tests, it missed measured formation enthalpies by 0.04 eV per atom on average."}, "notes": ["A learned potential took the relaxation's first steps, and DFT finished it. No distortion of lower symmetry was looked for, except any that an order of spins or orbitals brings, so the crystal may be unstable against one.", "The values with spin–orbit coupling rest on a further run, with no atom moved and the spins started along c. All the others leave it out.", "The hull is built from a list of measured and predicted phases of these elements, in the same method. Most of those were relaxed by a learned potential and then loosely by DFT, which in a few left the potential's cell as it was.", "The energies of the metals with a U, and of O₂, F₂ and Cl₂, each have a shift that is fitted to measured formation enthalpies.", "A label such as O1 counts that element's sites, in the structure's order.", "Our list of phases has no other structure of this formula, so none was compared.", "Uranium has no stable isotope, so this crystal is radioactive.", "The formation energy isn't corrected for spin–orbit coupling.", "In our tests on oxides of divalent Mn or Ni, the gap in r²SCAN with a U was mostly too narrow, by up to 1.8 eV.", "r²SCAN+U can choose the wrong magnetic order, or give one to a crystal that really has none."], "caution": "Some of these results are doubtful; see the notes after them.", "values": {"formation_energy_eV_per_atom": -3.114, "energy_above_hull_meV_per_atom": 14, "band_gap_eV": 1.23, "gap_is_direct": false, "least_direct_gap_eV": 1.24, "density_g_per_cm3": 6.57, "volume_Å3_per_atom": 14.27, "magnetic_order": "ferromagnetic", "kind_of_order_is_decided_in_this_method": false, "net_moment_μB_per_formula_unit": 5.0, "band_gap_with_spin_orbit_eV": 1.15, "dimensions_of_bonding": 3, "is_polar": false, "nearest_neighbours_Å": {"U–O": 2.09, "Mn–O": 2.17, "Sr–O": 2.51}, "neighbours": {"Sr": "8 O at 2.51 to 2.95 Å [2 more O at 3.38 to 3.40 Å]", "Mn": "6 O (2 at 2.17, 2 at 2.18 and 2 at 2.19 Å) [MnO₆ octahedron]", "U": "6 O at 2.09 Å [UO₆ octahedron]", "O1": "1 U at 2.09 Å, 1 Mn at 2.18 Å and 3 Sr (1 at 2.54, 1 at 2.80 and 1 at 2.89 Å)", "O2": "1 U at 2.09 Å, 1 Mn at 2.19 Å and 3 Sr (1 at 2.53, 1 at 2.78 and 1 at 2.95 Å)", "O3": "1 U at 2.09 Å, 1 Mn at 2.17 Å and 2 Sr at 2.51 and 2.62 Å"}, "shortest_distances_of_other_pairs_Å": {"Sr–Mn": 3.41, "Sr–U": 3.42}, "lowest_mixture_of_other_formulas": [{"formula": "Sr5U5O18", "space_group": "P-1", "share_of_atoms": 0.467, "formation_energy_eV_per_atom": -3.539, "structure_is_from": "the Materials Project"}, {"formula": "Sr2Mn2O5", "space_group": "Pbam", "share_of_atoms": 0.375, "formation_energy_eV_per_atom": -2.611, "structure_is_from": "the Materials Project"}, {"formula": "Sr4U2O9", "space_group": "P2_1/c", "share_of_atoms": 0.125, "formation_energy_eV_per_atom": -3.45, "structure_is_from": "the Materials Project"}, {"formula": "MnO", "space_group": "Fm-3m", "share_of_atoms": 0.033, "formation_energy_eV_per_atom": -1.97, "structure_is_from": "the Materials Project"}], "energy_above_that_mixture_meV_per_atom": 14}, "measured": ["Measured: density 6.6 g/cm³ (distorted perovskite, from lattice constant, X-ray)."], "structure": {"cell": {"a": 5.836, "b": 5.918, "c": 10.095, "beta": 125.06}, "sites": [["Sr", "4e", 0.239, 0.0408, 0.7485], ["Mn", "2a", 0, 0, 0], ["U", "2d", 0.5, 0, 0.5], ["O", "4e", 0.1719, 0.2031, 0.4578], ["O", "4e", 0.2507, 0.7158, 0.4531], ["O", "4e", 0.3401, 0.0266, 0.2552]], "relaxed_in": "r²SCAN+U (U = 1.7 eV on Mn and 1 eV on uranium)", "before_relaxation": {"source": "a calculated one from the Materials Project", "space_group": "P2_1/c", "cell": {"a": 5.886, "b": 5.975, "c": 10.207, "beta": 125.07}, "sites": [["Sr", "4e", 0.2408, 0.0404, 0.7488], ["Mn", "2a", 0, 0, 0], ["U", "2d", 0.5, 0, 0.5], ["O", "4e", 0.1716, 0.1993, 0.4585], ["O", "4e", 0.2558, 0.7145, 0.4541], ["O", "4e", 0.3404, 0.0272, 0.2565]]}}, "notes_on_the_results": {"notes": ["Through its 8 O, Sr shares faces with 1 Mn and 1 U, edges with 4 Sr, 2 Mn and 2 U, and corners with 6 Sr, 1 Mn and 1 U. Through its 6 O, Mn shares faces with 2 Sr, edges with 4 Sr, and corners with 2 Sr and 6 U. Through its 6 O, U shares faces with 2 Sr, edges with 4 Sr, and corners with 2 Sr and 6 Mn.", "The formation energy is relative to fcc Sr (ferromagnetic in r²SCAN, unlike the real metal; the moments lower that metal by about 8 meV per Sr atom), Mn's fitted energy, uranium's fitted energy and O₂'s fitted energy.", "The relaxed crystal is itself among the listed phases, one from the Materials Project, and the Materials Project or the COD lists a sample in its space group.", "The magnetic order is undecided, since the lowest states are too close to rank with confidence.", "Occupations of the d and f shells' natural orbitals, out of 1 for each spin, with U = 1.7 eV on Mn and 1 eV on uranium: Mn, majority 1.00, 0.99 × 2, 0.97 × 2 and minority 0.10 × 2, 0.03 × 3; U, majority 0.32 × 3, 0.15 × 2, 0.14, 0.00 and minority 0.26 × 3, 0.13 × 2, 0.12, 0.00.", "The band gap is indirect, from the zone-boundary point k = (0, 0.5, 0.5) to the zone-boundary point k = (0.5, 0, 0). Both edges of the gap belong to the majority spin. The least direct gap within one spin lies at the zone-boundary point k = (0.5, 0, 0). Here k is in the reciprocal axes of the conventional cell."]}, "run_times": {"relaxation_and_ground_state": ["r²SCAN+U single point, 4 runs (20 atoms, spin-polarised): from 28 s (36 k-points, light settings) to 46 s (36 k-points) on 4 vCPUs (AMD EPYC), summing to 2.2 min.", "r²SCAN+U single point, 12 runs (spin-polarised): from 14 s (20 atoms, 36 k-points, light settings) to 2.2 min (40 atoms, 80 k-points) on 16 vCPUs (AMD EPYC), summing to 8.9 min.", "r²SCAN+U relaxation (20 atoms, 36 k-points, spin-polarised, 6 steps): 85 s on 16 vCPUs (AMD EPYC).", "r²SCAN+U single point with band energies, 4 runs (20 atoms, spin-polarised): from 15 s (24 k-points, bands at 17 k-points) to 53 s (160 k-points, bands at 96 k-points) on 16 vCPUs (AMD EPYC), summing to 2.6 min.", "r²SCAN+U+SOC single point with band energies (20 atoms, 24 k-points, bands at 17 k-points): 88 s on 16 vCPUs (AMD EPYC).", "Together these used 4.0 vCPU-hours."]}}